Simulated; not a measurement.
{"material": "amorphous SiO₂/largely crystalline HfO₂ with an oxide layer of 75% Pa and 25% Nb", "family": "dipole layers between amorphous silica and largely crystalline hafnia", "design": {"dopant": "Nb", "codopant": "Pa", "share": 75}, "added_cations_1e14_per_cm2": {"Nb": 1.81, "Pa": 5.44}, "method": "Learned potentials made this structure. NEP89 quenched the two films, and PET-MAD relaxed them, and then, with every mass set to 25 u, melted the middle of the stack at 5000 K, held it at 3200 K for 4.5 ps, cooled it to 1400 K in 9 ps and then to 100 K, and relaxed it. r²SCAN at 500 eV (PAW, Γ point, dipole correction) then relaxed it for up to 12 steps, towards 0.12 eV/Å. Atoms tagged 0 stayed where the potentials put them, and those tagged 2 moved as one body. The undoped stacks' and crystalline oxides' values were calculated beforehand in the DFT code, with the same PAW files. A threshold shift is the vacuum step of a blank, which is the same stack with a layer of HfO₂, less this stack's.", "check_against_measurements": "This method missed its check: for six elements, differences between mean shifts were 0.32 V off, where 0.25 was allowed and predicting no change gives 0.44. That supports a large change's direction, and not its size. The other quantities are unchecked. No measured shift was compared for Nb. No measured shift was compared for Pa.", "limits": "There is no silicon channel, gate metal or fixed charge, and the layer was put at the interface by hand. The potentials have no explicit long-range electrostatics. PET-MAD's energies favour large dipoles more than r²SCAN's do, so it probably exaggerates differences between layers. The slab's free faces can set its gap. The melt's height is fixed by an assumed volume for each oxide, which the added thickness mostly repeats.", "note": "This is one small glass. Its step scatters from glass to glass by 0.6 to 1.2 V, depending on the layer, so only the mean of many is a prediction. A state's shares are as the DFT code divides it among the atoms, and another division would give other shares.", "zero_of_the_shifts": "The blank only adds HfO₂ to HfO₂, which should shift nothing, yet its vacuum step lies 0.26 ± 0.05 V from that of the stack with no layer, for an unknown cause. So the zero of these shifts is unsure by about that much, and those from the blank were mostly more negative than the measured ones. This layer's mean shift is negative from the blank and positive from the stack with no layer, so the calculation doesn't show which way it moves a threshold.", "threshold_shift_of_all_cells_V": {"mean": -0.155, "standard_error": 0.06, "cells": 128, "mean_from_the_stack_with_no_layer": 0.11}, "r2SCAN": {"vacuum_step_hafnia_less_silica_eV": -0.902, "slab_gap_eV": 3.157, "highest_filled_state_shares": {"O": 0.95, "Si": 0.0, "Hf": 0.04, "Pa": 0.0, "Nb": 0.0}, "lowest_empty_state_shares": {"O": 0.1, "Si": 0.0, "Hf": 0.0, "Pa": 0.9, "Nb": 0.0}, "threshold_shift_V": -0.463, "largest_force_left_eV_per_angstrom": 0.116, "dopants": {"Nb": {"effective_coordination_number": 5.06, "oxygen_bond_angstrom": 1.942, "share_of_its_oxygens_on_Si": 0.18, "share_of_its_oxygens_on_Hf": 0.45}, "Pa": {"effective_coordination_number": 5.14, "oxygen_bond_angstrom": 2.153, "share_of_its_oxygens_on_Si": 0.36, "share_of_its_oxygens_on_Hf": 0.43}}, "Si_O_Si_bridges": 42, "oxygens_on_one_Si": 12, "O_O_bonds": 0}, "structure_from_the_learned_potentials": {"cell_angstrom": [10.5, 10.5, 30.0], "elements": "O O O O O Si Si O Si Si Si Si O O O O O O Si O O O Si O Si Si O Si Si O O O O O O Si O O O O Si O O O O Si Si Si O O O Si Si Si O O O O O O O Si O O O Si O O Si Si O O Hf O O O Hf Hf O O O O Hf O O Hf O O Hf O Hf O O O Hf O O O O O Hf Hf O O O O O O O Hf O O O O O O O Hf Hf Hf Hf O O O O O Hf O O Hf Hf O O Hf Hf O O Hf Hf O Hf Hf O O O O Pa O O O Nb O O O Pa O Pa Pa O Pa Nb O O O O Pa O O O O O O", "tags": "0001110111010010110000111011001110100011000101001010110000100111100011111221121121211121112222111222211222222112111211222111222222121121121112211111111111111111111111111111", "positions_angstrom": [[0.65, 7.372, 8.737], [7.923, 1.244, 8.966], [8.606, 9.774, 5.953], [0.265, 3.3, 12.359], [2.716, 9.653, 10.706], [7.358, 7.176, 10.102], [7.054, 9.508, 6.396], [6.227, 8.203, 10.677], [8.17, 2.826, 9.322], [5.938, 8.82, 12.188], [3.577, 5.791, 7.328], [10.001, 1.032, 16.262], [9.646, 9.429, 8.261], [1.666, 3.479, 5.401], [8.786, 7.899, 10.213], [0.365, 2.667, 7.499], [6.339, 4.224, 12.723], [2.967, 7.081, 10.698], [6.63, 6.561, 7.131], [2.725, 1.775, 7.023], [2.504, 6.864, 6.729], [7.392, 6.573, 8.576], [5.864, 2.954, 13.619], [0.773, 1.047, 11.277], [6.315, 4.625, 11.157], [6.426, 0.661, 8.703], [5.691, 0.703, 10.122], [10.141, 2.204, 11.384], [10.016, 9.482, 6.693], [9.395, 3.806, 5.628], [9.627, 2.936, 10.024], [7.32, 5.89, 11.068], [2.387, 2.278, 16.651], [0.58, 0.2, 6.51], [5.021, 2.107, 12.52], [1.262, 1.297, 7.512], [8.175, 3.65, 7.941], [7.003, 2.709, 5.702], [6.95, 3.429, 10.238], [4.828, 5.064, 10.602], [0.353, 3.848, 6.352], [1.536, 0.612, 8.941], [5.041, 6.431, 7.42], [0.585, 10.437, 16.713], [3.737, 4.37, 6.582], [2.092, 8.295, 11.285], [5.783, 1.675, 6.011], [3.136, 2.977, 6.017], [10.1, 1.686, 14.777], [4.432, 2.27, 5.284], [4.699, 6.366, 15.556], [7.929, 3.869, 6.355], [3.268, 5.522, 10.371], [2.071, 0.607, 10.448], [6.676, 9.743, 7.969], [6.801, 7.912, 6.226], [5.627, 1.62, 7.646], [6.175, 0.134, 5.57], [5.185, 7.744, 13.14], [0.434, 5.36, 6.969], [0.163, 8.031, 6.276], [10.126, 8.385, 9.477], [0.503, 8.57, 10.866], [7.01, 1.955, 14.158], [4.854, 10.058, 12.193], [0.928, 6.899, 7.182], [2.892, 5.455, 8.76], [7.207, 5.324, 6.244], [4.742, 0.979, 11.409], [1.24, 4.553, 12.597], [2.355, 4.63, 11.386], [0.294, 5.871, 12.468], [10.148, 2.492, 19.325], [1.504, 0.111, 22.703], [10.249, 8.217, 24.713], [6.792, 6.49, 21.013], [6.784, 7.828, 19.403], [3.252, 1.528, 23.186], [1.468, 1.331, 19.13], [10.329, 9.266, 20.86], [6.753, 0.158, 24.658], [3.291, 4.596, 17.097], [10.25, 6.776, 23.19], [7.32, 9.362, 12.839], [1.768, 4.449, 14.127], [8.477, 5.072, 20.561], [5.0, 7.891, 22.899], [1.506, 6.542, 19.161], [1.562, 10.442, 20.578], [2.562, 9.651, 15.308], [5.001, 9.364, 24.288], [8.512, 5.363, 22.704], [3.251, 0.159, 24.659], [8.498, 7.889, 22.902], [3.208, 7.699, 19.252], [10.232, 1.27, 21.038], [6.728, 1.293, 20.986], [6.747, 8.217, 24.716], [5.001, 2.642, 22.896], [6.752, 5.407, 24.658], [5.001, 4.114, 24.287], [1.475, 5.121, 20.56], [5.011, 6.653, 19.098], [10.254, 5.408, 24.663], [3.251, 5.409, 24.661], [3.252, 8.219, 24.714], [8.512, 0.111, 22.704], [1.503, 5.361, 22.704], [10.253, 0.157, 24.661], [8.542, 6.467, 16.737], [1.246, 3.864, 18.714], [8.502, 2.64, 22.901], [3.266, 6.465, 21.034], [4.869, 1.398, 19.136], [3.27, 3.997, 20.445], [1.5, 7.889, 22.903], [10.204, 6.492, 21.029], [10.234, 7.823, 19.421], [3.25, 6.779, 23.188], [6.749, 6.778, 23.19], [1.502, 9.364, 24.289], [3.136, 8.057, 17.222], [3.317, 9.21, 20.574], [5.264, 3.928, 18.565], [5.006, 0.115, 22.703], [10.253, 2.967, 24.71], [8.502, 9.363, 24.288], [6.75, 2.968, 24.712], [1.504, 2.64, 22.899], [1.504, 4.113, 24.288], [8.506, 10.368, 20.647], [3.254, 2.967, 24.713], [6.945, 5.199, 16.705], [5.026, 5.162, 20.502], [6.75, 1.53, 23.188], [8.614, 0.112, 16.087], [3.232, 1.184, 21.109], [8.505, 4.113, 24.288], [4.988, 10.473, 20.595], [10.268, 3.981, 20.789], [6.787, 2.511, 19.221], [10.253, 1.526, 23.187], [5.002, 5.364, 22.702], [6.668, 3.981, 20.756], [8.467, 3.698, 19.029], [6.524, 1.594, 17.289], [6.636, 10.117, 17.051], [5.386, 9.311, 18.786], [10.137, 5.107, 16.413], [7.134, 7.988, 17.211], [1.358, 8.723, 16.765], [10.108, 9.604, 13.685], [8.466, 1.157, 19.098], [1.281, 7.423, 15.326], [10.402, 7.581, 13.608], [5.438, 9.644, 15.427], [3.866, 8.272, 14.766], [3.188, 2.688, 18.674], [10.196, 7.786, 17.328], [8.482, 0.472, 13.763], [5.114, 4.809, 16.396], [10.11, 2.316, 17.232], [2.062, 8.151, 12.892], [1.425, 9.031, 18.873], [5.118, 3.548, 14.956], [1.188, 3.876, 16.194], [6.706, 9.231, 20.909], [8.83, 1.476, 11.956], [3.339, 1.532, 10.789], [8.516, 6.434, 18.982], [8.498, 8.986, 19.157], [8.824, 7.11, 14.862]]}, "structure_after_r2SCAN": {"cell_angstrom": [10.5, 10.5, 30.0], "elements": "O O O O O Si Si O Si Si Si Si O O O O O O Si O O O Si O Si Si O Si Si O O O O O O Si O O O O Si O O O O Si Si Si O O O Si Si Si O O O O O O O Si O O O Si O O Si Si O O Hf O O O Hf Hf O O O O Hf O O Hf O O Hf O Hf O O O Hf O O O O O Hf Hf O O O O O O O Hf O O O O O O O Hf Hf Hf Hf O O O O O Hf O O Hf Hf O O Hf Hf O O Hf Hf O Hf Hf O O O O Pa O O O Nb O O O Pa O Pa Pa O Pa Nb O O O O Pa O O O O O O", "tags": "0001110111010010110000111011001110100011000101001010110000100111100011111221121121211121112222111222211222222112111211222111222222121121121112211111111111111111111111111111", "positions_angstrom": [[0.65, 7.372, 8.737], [7.923, 1.244, 8.966], [8.606, 9.774, 5.953], [0.324, 3.302, 12.252], [2.716, 9.627, 10.619], [7.352, 7.192, 10.091], [7.054, 9.508, 6.396], [6.19, 8.195, 10.633], [8.201, 2.82, 9.312], [5.85, 8.802, 12.14], [3.577, 5.791, 7.328], [9.898, 0.949, 16.109], [9.646, 9.429, 8.261], [1.666, 3.479, 5.401], [8.774, 7.936, 10.219], [0.365, 2.667, 7.499], [6.306, 4.269, 12.711], [3.023, 7.071, 10.683], [6.63, 6.561, 7.131], [2.725, 1.775, 7.023], [2.504, 6.864, 6.729], [7.392, 6.573, 8.576], [5.86, 2.973, 13.581], [0.753, 0.985, 11.271], [6.358, 4.645, 11.141], [6.426, 0.661, 8.703], [5.676, 0.721, 10.108], [10.179, 2.203, 11.31], [10.016, 9.482, 6.693], [9.395, 3.806, 5.628], [9.695, 2.916, 9.937], [7.362, 5.915, 11.073], [2.192, 2.118, 16.563], [0.58, 0.2, 6.51], [5.05, 2.095, 12.489], [1.262, 1.297, 7.512], [8.175, 3.65, 7.941], [7.003, 2.709, 5.702], [7.023, 3.439, 10.267], [4.904, 5.09, 10.522], [0.353, 3.848, 6.352], [1.536, 0.612, 8.941], [5.041, 6.431, 7.42], [0.359, 10.301, 16.659], [3.737, 4.37, 6.582], [2.128, 8.278, 11.241], [5.783, 1.675, 6.011], [3.136, 2.977, 6.017], [10.117, 1.579, 14.628], [4.432, 2.27, 5.284], [4.517, 6.243, 15.54], [7.929, 3.869, 6.355], [3.336, 5.517, 10.343], [2.064, 0.587, 10.44], [6.676, 9.743, 7.969], [6.801, 7.912, 6.226], [5.627, 1.62, 7.646], [6.175, 0.134, 5.57], [5.078, 7.728, 13.066], [0.434, 5.36, 6.969], [0.163, 8.031, 6.276], [10.125, 8.384, 9.473], [0.516, 8.516, 10.867], [7.067, 2.045, 14.101], [4.782, 10.049, 12.133], [0.928, 6.899, 7.182], [2.892, 5.455, 8.76], [7.207, 5.324, 6.244], [4.721, 0.983, 11.386], [1.331, 4.517, 12.528], [2.473, 4.586, 11.354], [0.424, 5.862, 12.361], [9.992, 2.299, 19.165], [1.327, -0.118, 22.52], [10.071, 7.987, 24.53], [6.616, 6.269, 20.82], [6.631, 7.619, 19.232], [3.074, 1.299, 23.004], [1.302, 1.139, 18.981], [10.157, 9.048, 20.674], [6.576, -0.071, 24.475], [3.108, 4.402, 16.998], [10.072, 6.547, 23.007], [7.225, 9.392, 12.769], [1.815, 4.367, 14.056], [8.309, 4.871, 20.385], [4.823, 7.662, 22.716], [1.311, 6.348, 18.982], [1.392, 10.234, 20.406], [2.398, 9.537, 15.295], [4.824, 9.135, 24.105], [8.335, 5.133, 22.521], [3.074, -0.071, 24.476], [8.32, 7.659, 22.719], [3.017, 7.474, 19.086], [10.048, 1.051, 20.856], [6.587, 1.064, 20.8], [6.57, 7.988, 24.533], [4.823, 2.413, 22.713], [6.575, 5.178, 24.476], [4.824, 3.884, 24.104], [1.291, 4.915, 20.381], [4.844, 6.473, 18.898], [10.076, 5.178, 24.48], [3.074, 5.18, 24.478], [3.074, 7.989, 24.531], [8.335, -0.118, 22.521], [1.326, 5.132, 22.521], [10.076, -0.073, 24.478], [8.442, 6.331, 16.505], [1.094, 3.669, 18.577], [8.324, 2.41, 22.718], [3.09, 6.261, 20.844], [4.708, 1.252, 19.023], [3.113, 3.811, 20.263], [1.323, 7.66, 22.72], [10.026, 6.276, 20.84], [10.048, 7.623, 19.243], [3.072, 6.55, 23.005], [6.571, 6.549, 23.007], [1.324, 9.134, 24.106], [2.966, 7.868, 17.066], [3.178, 9.012, 20.352], [5.13, 3.766, 18.379], [4.828, -0.114, 22.52], [10.076, 2.738, 24.528], [8.324, 9.133, 24.106], [6.572, 2.739, 24.529], [1.327, 2.41, 22.716], [1.326, 3.884, 24.105], [8.336, 10.164, 20.467], [3.076, 2.738, 24.53], [6.821, 5.075, 16.546], [4.87, 4.966, 20.332], [6.573, 1.3, 23.005], [8.475, 0.114, 15.86], [3.055, 0.977, 20.912], [8.327, 3.884, 24.105], [4.844, 10.266, 20.422], [10.097, 3.766, 20.632], [6.638, 2.308, 19.051], [10.075, 1.297, 23.004], [4.825, 5.135, 22.519], [6.486, 3.765, 20.588], [8.3, 3.502, 18.876], [6.345, 1.382, 17.145], [6.586, 9.927, 16.919], [5.338, 9.2, 18.611], [9.995, 4.957, 16.274], [7.022, 7.831, 17.015], [1.211, 8.619, 16.636], [9.963, 9.523, 13.581], [8.308, 0.958, 18.898], [1.162, 7.325, 15.145], [10.357, 7.547, 13.432], [5.238, 9.454, 15.365], [3.717, 8.129, 14.709], [3.035, 2.475, 18.545], [10.035, 7.643, 17.143], [8.424, 0.498, 13.605], [4.989, 4.685, 16.365], [9.948, 2.23, 17.07], [2.081, 8.168, 12.845], [1.265, 8.84, 18.707], [5.019, 3.477, 14.888], [1.086, 3.765, 16.075], [6.544, 8.986, 20.766], [8.82, 1.554, 11.867], [3.306, 1.533, 10.804], [8.356, 6.255, 18.8], [8.318, 8.811, 18.964], [8.76, 6.953, 14.636]]}, "run_times": ["melt and quench of 2 cells with the learned potential PET-MAD, 64 runs (172 atoms): 2,257 to 5,533 s each on 4 vCPUs (AMD EPYC, Intel Xeon).", "r²SCAN relaxation, 128 runs (172 atoms): 308 to 2,374 s each on 16 vCPUs (AMD EPYC, Intel Xeon).", "HSE06 single point, 4 runs (172 atoms): 555 to 691 s each on 16 vCPUs (AMD EPYC)."]}